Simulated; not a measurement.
{"formula": "C19H15BINO2", "space_group": "P-1", "property": "Bader charges", "method": {"name": "r²SCAN+rVV10, with Bader's analysis of the density", "program": "our DFT code", "known_error": "In our tests on over 100 crystals, our DFT code's and VASP's mean charges of an element differed by 0.01 e in the median, and by about 0.3 e at most, in perchlorates, where our DFT code's match a calculation with all the electrons."}, "notes": ["Sites are numbered by element in the order of the structure's list, and are given only where an element's atoms differ by 0.05 e or more.", "A Bader charge is not an oxidation state: in a salt it's usually smaller, and in an alloy it also counts how the atoms share the space.", "Our own script averages the atoms' charges, and gives any maximum of the density on a bond between two like atoms of a non-metal or metalloid to those atoms.", "The values leave out spin–orbit coupling.", "The remaining notes are on the crystal's structure and ground state.", "In a crystal of molecules, the gap in r²SCAN+rVV10 was typically 35 to 45% narrower than by G₀W₀ in our tests."], "structure": {"cell": {"a": 7.21, "b": 10.883, "c": 11.531, "alpha": 108.98, "beta": 102.67, "gamma": 97.83}, "sites": [["C", "2i", -0.0049, 0.0143, 0.3333], ["C", "2i", 0.0344, 0.1562, 0.175], ["C", "2i", 0.0525, 0.3518, 0.7947], ["C", "2i", 0.0708, 0.4877, 0.8096], ["C", "2i", 0.104, 0.8249, 0.7573], ["C", "2i", 0.1214, 0.8961, 0.6783], ["C", "2i", 0.1421, 0.3159, 0.8922], ["C", "2i", 0.1314, -0.003, 0.2643], ["C", "2i", 0.1546, 0.0671, 0.184], ["C", "2i", 0.1792, 0.5857, 0.9227], ["C", "2i", 0.255, 0.4147, 0.0107], ["C", "2i", 0.2743, 0.5525, 0.0261], ["C", "2i", 0.3127, 0.3413, 0.5471], ["C", "2i", 0.3391, 0.4798, 0.5714], ["C", "2i", 0.3867, 0.6486, 0.143], ["C", "2i", 0.4027, 0.2978, 0.6388], ["C", "2i", 0.45, 0.4694, 0.2169], ["C", "2i", 0.477, 0.6097, 0.2408], ["C", "2i", 0.4554, 0.5719, 0.6854], ["H", "2i", -0.0204, 0.958, 0.3941], ["H", "2i", -0.0019, 0.5133, 0.7306], ["H", "2i", 0.0338, 0.7242, 0.2959], ["H", "2i", 0.0476, 0.212, 0.1133], ["H", "2i", 0.1298, 0.2122, 0.8814], ["H", "2i", 0.1968, 0.7561, 0.7663], ["H", "2i", 0.1963, 0.6907, 0.9374], ["H", "2i", 0.2218, 0.9266, 0.2726], ["H", "2i", 0.222, 0.2704, 0.4552], ["H", "2i", 0.2679, 0.513, 0.4976], ["H", "2i", 0.3502, 0.2176, 0.0747], ["H", "2i", 0.4038, 0.7535, 0.1567], ["H", "2i", 0.382, 0.192, 0.622], ["H", "2i", 0.464, 0.9111, 0.0399], ["H", "2i", 0.4783, 0.6777, 0.7033], ["B", "2i", 0.3073, 0.04, 0.1052], ["O", "2i", 0.3684, 0.9243, 0.0895], ["O", "2i", 0.3786, 0.1254, 0.0527], ["N", "2i", 0.3413, 0.3763, 0.1047], ["I", "2i", 0.3211, 0.8623, 0.5691]], "relaxed_in": "r²SCAN+rVV10", "starting_structure": "a measured one from the Crystallography Open Database"}, "values": {"mean_charges_e": {"C": -0.01, "H": 0.14, "B": 2.3, "O": -1.47, "N": -1.33, "I": 0.1}, "charges_of_unlike_sites_e": {"C1": -0.01, "C2": -0.05, "C3": -0.04, "C4": -0.02, "C5": -0.01, "C6": -0.28, "C7": -0.03, "C8": -0.05, "C9": -0.62, "C10": -0.03, "C11": 0.54, "C12": 0.0, "C13": -0.03, "C14": -0.03, "C15": -0.04, "C16": -0.05, "C17": 0.55, "C18": -0.01, "C19": -0.04, "H1": 0.05, "H2": 0.04, "H3": 0.05, "H4": 0.06, "H5": 0.07, "H6": 0.07, "H7": 0.07, "H8": 0.06, "H9": 0.07, "H10": 0.05, "H11": 0.64, "H12": 0.12, "H13": 0.05, "H14": 0.64, "H15": 0.06}, "mean_basin_volumes_Å3": {"C": 11.0, "H": 6.1, "B": 2.0, "O": 18.5, "N": 14.1, "I": 46.8}}, "ground_state": {"method": "r²SCAN+rVV10", "program": "our DFT code", "energy_above_hull_meV_per_atom": 208, "magnetic_order": "none"}, "notes_on_the_results": {"notes": ["The remaining notes are on the crystal's structure and ground state.", "Its volume ends 9% smaller than in the measured structure from which it began. The calculation leaves out thermal and zero-point expansion."]}, "run_times": {"this_property": ["Our DFT code, r²SCAN+rVV10 single point with Bader charges (78 atoms, 45 k-points): 53 s on 16 vCPUs (Intel Xeon)."]}}